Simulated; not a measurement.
{"formula": "Ru6Al5Si", "space_group": "Cmmm", "property": "optical response and colour of a metal", "method": {"name": "r²SCAN", "program": "dft", "known_error": "In our tests on 21 metals, its reflectance near 633 nm missed the measured one by 4 percentage points in the median, but by 19 to 28 in copper, TiN and AuAl₂, and in an earlier test by 38 in VN."}, "notes": ["The spectrum is that of independent particles, without local fields or spin–orbit coupling. The free electrons' damping isn't calculated, but taken as 0.1 eV. The transitions between bands are smeared by 0.1 eV, and their lifetimes, which would smooth peaks and dips, are left out.", "A reflectance is a flat surface's at normal incidence, and the colour is that of its mirror reflection in daylight. They and ε are means over polarisations. The film is free-standing and has that mean ε, and the sunlight is AM1.5G. The sphere is far smaller than the wavelength, and a value for a range is a mean over photon energy. The dip is the lowest clear local minimum from 390 to 750 nm, and its place is only rough.", "The lowest plasmon is taken as the first energy at which ε₁ rises through zero with an ε₂ under 2, or under 5 if that zero is sharp. The strongest peak of energy loss can lie far higher."], "structure": {"cell": {"a": 4.194, "b": 12.587, "c": 5.936}, "sites": [["Ru", "4k", 0, 0, 0.2592], ["Ru", "8n", 0, 0.3369, 0.2526], ["Al", "2b", 0.5, 0, 0], ["Al", "4i", 0, 0.1666, 0], ["Al", "4j", 0, 0.1706, 0.5], ["Si", "2c", 0.5, 0, 0.5]], "relaxed_in": "r²SCAN", "starting_structure": "a calculated one from the Alexandria database"}, "values": {"unscreened_plasma_energy_of_free_electrons_eV": 6.8, "least_unscreened_plasma_energy_over_polarisations_eV": 6.22, "polarisation_of_plasmon_and_onset": "along c", "lowest_plasmon_eV": 2.05, "interband_onset_eV": null, "width_of_clear_window_above_plasmon_eV": 0.0, "reflectance_percent": {"450 nm": 35, "550 nm": 22, "633 nm": 43, "650 nm": 55}, "permittivity_at_633_nm": {"ε1": -1.8, "ε2": 2.9}, "dip_in_reflectance": {"wavelength_nm": 570, "reflectance_percent": 20}, "interband_ε2": {"0.5 eV": 22, "0.75 eV": 6.4, "1 eV": 3.3, "1.25 eV": 2.1, "1.5 eV": 1.5, "2 eV": 2.5, "3 eV": 12, "5 eV": 6.4}, "plasmonic_quality_−ε1/ε2_at_633_nm": 0.64, "colour_CIELAB": {"L*": 58, "a*": 17, "b*": -14, "C*": 22}, "sunlight_absorbed_by_an_opaque_piece_percent": 34, "daylight_through_a_10_nm_film_percent": 63, "width_of_hyperbolic_range_eV": 0.0, "absorption_of_a_small_sphere_in_water_um2_per_um3": {"400 to 700 nm": 25, "700 to 1350 nm": 4.1}, "mean_interband_ε2_from_800_to_2500_nm": 5.1}, "ground_state": {"method": "r²SCAN", "program": "dft", "energy_above_hull_meV_per_atom": 0, "magnetic_order": "none"}, "notes_on_the_results": {"notes": ["The free electrons' plasma energy is 6.80 eV (6.9 along a, 6.2 along b and 7.2 along c). The plasmon is given for light polarised along c, where the crystal conducts best. With the transitions between bands, the lowest plasmon lies at 2.05 eV, where that polarisation's ε₁ rises through zero and ε₂, with the free electrons' part, is 3.3. With such a loss a zero counts only if its width is under a fifth of its energy, and this one's width is 0.36 eV. By axis, the lowest plasmons are: 2.06 eV along a, 2.06 eV along b and 2.05 eV along c.", "Up to 8 eV, the mean ε₂ of the transitions between bands has local peaks of 12 at 3.1 eV, 13 at 4.1 eV and 8.7 at 7.2 eV. For light polarised along c, the ε₂ of the transitions between bands is already over 1 at 0.3 eV, the lowest energy that is looked at, so no onset is given. It is over 1 at the plasmon, so no clear window, in which it would stay under 1, opens there.", "At 633 nm, depending on the polarisation, it reflects 43% along a, 44% along b and 41% along c, a contrast of 4 points by the unrounded values.", "Between 0.5 and 5 eV, a small sphere of it in water absorbs with its most prominent peak at 1.88 eV, where its cross-section for each volume is 77 μm² per μm³ and ε is −3.7 + 2.5i for the polarisation that absorbs most. The sphere's plasmon needs ε₁ near −3.5 and a small ε₂.", "From 4.32 eV to 4.37 eV, ε₁ is negative for one polarisation and positive for another. But to count as hyperbolic it has to be larger in size than ε₂ in both, and no such range is 0.05 eV wide. Within that stretch it comes nearest at 4.35 eV, where ε is −0.08 + 12i along a, −0.22 + 11i along b and 0.18 + 12i along c."]}, "run_times": {"this_property": ["r²SCAN single point with independent-particle optics (12 atoms, 384 k-points, 140 bands, k·p interpolation between the k-points): 4.2 min on 4 vCPUs (AMD EPYC)."]}}